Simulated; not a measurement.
{"formula": "V7Ge", "space_group": "Pm-3", "property": "surface energy and work function", "of": {"face": "(1 0 0)", "terminations": ["V, with 3 V at 1.16 Å beneath it as cut", "V2Ge, with V at 1.21 Å beneath it as cut"]}, "method": {"name": "r²SCAN on a slab", "program": "dft", "known_error": "In our r²SCAN tests, work functions were 0.2 eV too low on average and up to 0.7 (37 faces of 16 crystals), and five elements' mean surface energies within 21% of measurement; compounds' are untested."}, "notes": ["The surface stress is rough: in our test on one face of a metal, it went from 0.8 to 1.9 N/m with the mesh and the thickness.", "The cut breaks 49.0 V–V (2.43 to 2.90 Å) and 17.8 V–Ge (2.66 Å) bonds per nm², for the two new faces together.", "The slab's two sides differ, so its energy and stress are their means, and any pair of numbers is in the order of the terminations.", "The slab is bare and stoichiometric. A learned potential (PET-OMat) chose its cut and starting positions, from which r²SCAN relaxed it, with its middle held. A reconstruction may have been missed, and no other thickness was tried."], "structure": {"cell": {"a": 4.74}, "sites": [["V", "1a", 0, 0, 0], ["V", "6f", 0.2441, 0, 0.5], ["Ge", "1b", 0.5, 0.5, 0.5]], "relaxed_in": "r²SCAN", "starting_structure": "a calculated one, made by putting other elements into a structure from the Materials Project or the Crystallography Open Database and relaxing it with the learned potential PET-OMat", "slab": {"atoms": 24, "thickness_A": 14.2, "surface_cell": {"a": 4.74, "b": 4.74, "gamma": 90.0}}}, "values": {"mean_surface_energy_J_per_m2": 2.65, "work_function_eV": [3.92, 4.22], "mean_tensile_surface_stress_averaged_over_directions_N_per_m": 2.3, "outer_atoms_move_out_from_slab_middle_A": [{"V": -0.07}, {"V": -0.21, "Ge": 0.03}]}, "ground_state": {"method": "r²SCAN", "program": "dft", "energy_above_hull_meV_per_atom": 0, "magnetic_order": "none"}, "run_times": {"this_property": ["The learned potential PET-OMat, first guess at the structure, which DFT may not use (8 atoms): 8 s on 4 vCPUs (Intel Xeon).", "The learned potential PET-OMat, screening and relaxations of candidate slabs, 3 runs (at most 112 atoms): from 63 s (1 face) to 3.6 min (9 faces) on 16 vCPUs (AMD EPYC), summing to 5.8 min.", "r²SCAN relaxation in a fixed cell, 2 runs (cell with vacuum, 6 steps): 1.8 min (24 atoms, 64 k-points) and 3.0 min (32 atoms, 36 k-points) on 4 vCPUs (Intel Xeon 6975P-C).", "r²SCAN single point, 2 runs (cell with vacuum): 29 s (24 atoms, 144 k-points) and 30 s (32 atoms, 81 k-points) on 16 vCPUs (AMD EPYC).", "r²SCAN single point, 2 runs (8 atoms): 28 s (2,016 k-points) and 66 s (1,944 k-points) on 4 vCPUs.", "r²SCAN relaxation in a fixed cell, 4 runs (cell with vacuum): from 83 s (32 atoms, 48 k-points, 8 steps) to 2.6 min (32 atoms, 48 k-points, 12 steps) on 16 vCPUs (AMD EPYC), summing to 8.6 min.", "r²SCAN single point, 6 runs: from 30 s (16 atoms, 1,200 k-points) to 1.9 min (64 atoms, 60 k-points, cell with vacuum) on 16 vCPUs (AMD EPYC), summing to 7.6 min.", "r²SCAN single point (8 atoms, 2,160 k-points): 61 s on 4 vCPUs (AMD EPYC).", "Together these used 6.6 vCPU-hours.", "These runs were for 6 cuts of its faces together."]}}